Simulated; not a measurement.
{"formula": "Fe3Co", "space_group": "Pmma", "property": "plasma frequency and Fermi velocity", "method": {"name": "r²SCAN", "program": "The DFT code and BoltzTraP2 26.3.1", "known_error": "In our tests on 28 metals, its plasma frequencies missed the measured ones by 13% in the median and were mostly too high, most of all in the magnets Fe and FeSn, at 1.7 and 2.6 times the measured."}, "notes": ["BoltzTraP2 interpolated the bands from 13560 irreducible k-points. The sums over the Fermi surface are at 300 K, without spin–orbit coupling. The plasma frequency is Drude's, unscreened. All electrons are taken to have one mean free path λ, which isn't calculated. Correlations that make electrons heavier are left out.", "These are the figures of the magnetic order that is given, and can change much with that order.", "The remaining notes are on the crystal's structure and ground state.", "r²SCAN puts the magnetic metals Cr, Fe and Co too low in energy beside many of their compounds, so one that has been made can seem unstable, most of all where that element is among its competing phases.", "r²SCAN can give a metal moments that are too large, or that the real one lacks, and can choose the wrong order."], "caution": "The crystal's structure or ground state is in some doubt; see the notes after the results.", "structure": {"cell": {"a": 2.831, "b": 4.022, "c": 8.059}, "sites": [["Fe", "2e", 0.25, 0, 0.1258], ["Fe", "2e", 0.25, 0, 0.6249], ["Fe", "2f", 0.25, 0.5, 0.3713], ["Co", "2f", 0.25, 0.5, 0.8773]], "relaxed_in": "r²SCAN", "starting_structure": "a calculated one from the Alexandria database"}, "values": {"plasma_frequency_eV": 6.13, "rms_fermi_velocity_1e5_m_per_s": 7.17, "resistivity_times_mean_free_path_1e-16_ohm_m2": 11.0, "lowest_plasma_frequency_eV": 6.0, "highest_plasma_frequency_eV": 6.31, "resistivity_times_mean_free_path_along_best_axis_1e-16_ohm_m2": 9.77, "resistivity_times_mean_free_path_along_worst_axis_1e-16_ohm_m2": 12.1, "spin_polarisation_of_current_percent": 68}, "ground_state": {"method": "r²SCAN", "program": "dft", "energy_above_hull_meV_per_atom": 27, "magnetic_order": "ferromagnetic"}, "notes_on_the_results": {"notes": ["The plasma frequency is 6.31 eV along a, 6.07 along b and 6.00 along c, with a root mean square of 6.13.", "The resistivity times λ is 9.77 × 10⁻¹⁶ Ω m² along a, 11.3 along b and 12.1 along c, with a harmonic mean of 11.0.", "The mean plasma frequency is 5.62 eV for the majority spin and 2.44 eV for the minority spin, which add in squares. In these sums the two spins have 0.13 and 0.19 states per eV and atom, with root-mean-square velocities of 10.4 and 3.69 × 10⁵ m/s. With one relaxation time, the current's spin polarisation is 68%, in favour of the majority spin.", "The remaining notes are on the crystal's structure and ground state.", "Another structure of this formula, one from the Materials Project in space group P4/mmm, lies 21 meV per atom below the crystal."]}, "run_times": {"this_property": ["r²SCAN single point with band energies, 61 runs (8 atoms, 936 k-points, spin-polarised): from 16 s (bands at 452 k-points) to 30 s (bands at 320 k-points) on 16 vCPUs (AMD EPYC), summing to 22 min.", "BoltzTraP2, band interpolation and Boltzmann transport, 4 runs (8 atoms, 17 bands): from 31 s (368 irreducible k-points) to 74 s (2,448 irreducible k-points) on 4 vCPUs (AMD EPYC), summing to 3.1 min.", "BoltzTraP2, band interpolation and Boltzmann transport, 2 runs (8 atoms, 17 bands): 2.6 min (6,463 irreducible k-points) and 13 min (13,560 irreducible k-points) on 32 vCPUs (Intel Xeon).", "Together these used 14 vCPU-hours."]}}